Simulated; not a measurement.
{"formula": "Cs4PrAc3S8", "space_group": "R-3m", "property": "refractive index and optical absorption", "method": {"name": "r²SCAN+rVV10 by independent particles, moved to HSE06's gap, without excitons, local fields, phonons or spin–orbit coupling", "program": "our DFT code", "known_error": "We have no test with 4f electrons held in the core, and in our tests on 54 other crystals with direct gaps over 1.2 eV, it missed the refractive index measured below the gap by 3% on average."}, "notes": ["The 4f electrons of Pr are held in the core, so every transition from or to them is missing, and the real crystal can absorb light below these onsets.", "Spin–orbit coupling, which is left out, narrows the band gap by an estimated 0.09 eV, and may move the onsets by as much.", "The onsets share the error of HSE06's gap. In our tests on six semiconductors with 4f electrons in the core, HSE06's gap was narrower than the measured one, mostly an edge of absorption, by 0.35 eV on average and by up to 0.6.", "The remaining notes are on the crystal's structure and ground state.", "Pr is calculated as trivalent, with its 4f electrons held in the core, so their moment and levels are left out. Its PAW file is pslibrary's, regenerated with an added f projector that was set by agreement with VASP.", "The gap in r²SCAN+rVV10 is usually too narrow, but the 4f levels that are left out, above all Pr's and Tb's, can really lie inside a wide gap, and make the real one narrower still.", "The ground state's values with spin–orbit coupling are our DFT code's without it, plus the changes that VASP finds in r²SCAN, since our DFT code can't add it with our PAW files that hold 4f electrons in the core."], "structure": {"cell": {"a": 8.802, "c": 24.184}, "sites": [["Cs", "3a", 0, 0, 0], ["Cs", "9e", 0.5, 0, 0], ["Pr", "3b", 0, 0, 0.5], ["Ac", "9d", 0.5, 0, 0.5], ["S", "6c", 0, 0, 0.2321], ["S", "18h", 0.1624, 0.8376, 0.5641]], "relaxed_in": "r²SCAN+rVV10", "starting_structure": "a calculated one from the Alexandria database"}, "values": {"refractive_index_at_long_wavelengths": 2.1, "electronic_permittivity": 4.39, "refractive_index_at_589_nm": 2.19, "refractive_index_at_589_nm_by_polarisation": {"across c": 2.21, "along c": 2.13}, "birefringence_at_long_wavelengths": 0.068, "birefringence_at_589_nm": 0.085, "abbe_number": 16, "onset_of_direct_absorption_at_1_per_μm_eV": 3.5, "onset_above_band_gap_eV": 0.09, "onset_of_direct_absorption_at_10_per_μm_eV": 3.78, "direct_absorption_at_589_nm_per_μm": 0, "efficiency_of_an_ideal_solar_cell_0.5_μm_thick_by_direct_absorption_percent": 1.3}, "ground_state": {"method": "r²SCAN+rVV10", "program": "our DFT code", "energy_above_hull_meV_per_atom": 6, "magnetic_order_without_4f_moments": "none"}, "notes_on_the_results": {"notes": ["Every transition is moved up by 0.61 eV, which makes the least direct gap 3.41 eV, as in HSE06. That is also its band gap. The calculated cell is nearly 4 copies of a smaller one, whose bands it folds together, so the least direct gap here may be an indirect gap of that smaller cell.", "The transition across r²SCAN+rVV10's least direct gap, at Γ in this cell's folded zone, is weak: its Kane energy 2|p|²/m is 0.06 eV, as a mean over polarisations (0.09 across c and 0.00 along c). Several states lie at each end, and the Kane energy is summed over those at one end. The first transition at that point whose mean Kane energy is 1 eV or more lies 0.08 eV higher.", "The polarisations' onsets lie close together: their spread, from where one reaches 1 per μm to where all do, is 0.02 eV.", "Up to 10 eV, the mean ε₂, smoothed by 0.1 eV, has peaks of 3.7 at 5.2 eV and 7.0 at 7.1 eV."]}, "run_times": {"this_property": ["Our DFT code, HSE06 single point with band energies (16 atoms, 25 k-points, bands at 3 k-points): 4.7 min on 32 vCPUs (Intel Xeon).", "Our DFT code, r²SCAN+rVV10 single point with independent-particle optics, 2 runs (16 atoms, 50 k-points): 75 s (1 k-point for the optics, 79 empty bands) and 18 min (134 empty bands, k·p interpolation between the k-points) on 4 vCPUs (Intel Xeon).", "Together these used 3.8 vCPU-hours."]}}